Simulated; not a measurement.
{"formula": "C27H26O5S", "space_group": "P1", "property": "effective masses", "method": {"name": "r²SCAN+rVV10 without spin–orbit coupling or phonons, as the bare bands' conductivity masses, averaged over each edge's carriers at 300 K", "program": "The DFT code and BoltzTraP2 26.3.1", "known_error": "We have no test on crystals of molecules or on bands as narrow as its electrons', whose masses depend strongly on the functional, and whose real carriers often hop as small polarons."}, "notes": ["A carrier's mass is the harmonic mean over directions.", "The distance to the next band is the least at one k-point, among the states within 0.1 eV of the edge.", "Values are capped at 50 mₑ. A heavier mass is only rough, and the interpolation's noise can make it far too light.", "Coordinates of k are in the reciprocal axes of the conventional cell.", "The remaining notes are on the crystal's structure and ground state.", "In a crystal of molecules, the gap in r²SCAN+rVV10 was typically 35 to 45% narrower than by G₀W₀ in our tests."], "structure": {"cell": {"a": 4.585, "b": 11.165, "c": 11.859, "alpha": 115.06, "beta": 97.26, "gamma": 94.35}, "sites": [["C", "1a", 0, 0, 0], ["C", "1a", 0.0027, 0.6053, 0.6748], ["C", "1a", 0.0086, 0.8338, 0.6791], ["C", "1a", 0.0381, 0.3871, 0.6451], ["C", "1a", 0.1151, 0.238, 0.2205], ["C", "1a", 0.1742, 0.7438, 0.7243], ["C", "1a", 0.2003, 0.1053, 0.0091], ["C", "1a", 0.2236, 0.6633, 0.1106], ["C", "1a", 0.2445, 0.3027, 0.6757], ["C", "1a", 0.2572, 0.224, 0.1193], ["C", "1a", 0.3158, 0.1871, 0.5829], ["C", "1a", 0.3395, 0.5655, 0.139], ["C", "1a", 0.3671, 0.3435, 0.8022], ["C", "1a", 0.3572, 0.7959, 0.1814], ["C", "1a", 0.512, 0.1139, 0.6169], ["C", "1a", 0.5607, 0.2696, 0.8357], ["C", "1a", 0.5832, 0.5979, 0.2342], ["C", "1a", 0.5992, 0.8296, 0.2776], ["C", "1a", 0.635, 0.1546, 0.7429], ["C", "1a", 0.713, 0.7307, 0.3049], ["C", "1a", 0.7397, 0.4105, 0.4823], ["C", "1a", 0.8065, 0.7654, 0.5494], ["C", "1a", 0.8578, 0.014, 0.1007], ["C", "1a", 0.8877, 0.5538, 0.5341], ["C", "1a", 0.9162, 0.1327, 0.2115], ["C", "1a", 0.9404, 0.871, 0.8821], ["C", "1a", 0.9676, 0.6272, 0.005], ["H", "1a", 0.0441, 0.6388, 0.926], ["H", "1a", 0.073, 0.5595, 0.4852], ["H", "1a", 0.161, 0.3305, 0.3068], ["H", "1a", 0.1671, 0.9142, 0.6819], ["H", "1a", 0.2198, 0.1551, 0.4846], ["H", "1a", 0.2356, 0.4622, 0.0855], ["H", "1a", 0.3138, 0.0933, 0.9309], ["H", "1a", 0.2682, 0.8737, 0.1615], ["H", "1a", 0.3125, 0.4343, 0.8739], ["H", "1a", 0.3952, 0.7364, 0.6996], ["H", "1a", 0.418, 0.3047, 0.1273], ["H", "1a", 0.5695, 0.0249, 0.5439], ["H", "1a", 0.5391, 0.4067, 0.523], ["H", "1a", 0.6564, 0.3018, 0.9344], ["H", "1a", 0.621, 0.8212, 0.55], ["H", "1a", 0.6738, 0.5211, 0.2551], ["H", "1a", 0.6799, 0.3642, 0.3795], ["H", "1a", 0.7011, 0.9329, 0.3325], ["H", "1a", 0.7002, 0.9316, 0.0917], ["H", "1a", 0.7867, 0.0973, 0.7693], ["H", "1a", 0.7748, 0.7999, 0.8901], ["H", "1a", 0.8064, 0.1436, 0.2904], ["H", "1a", 0.8089, 0.6062, 0.7214], ["H", "1a", 0.7976, 0.692, 0.0349], ["H", "1a", 0.8393, 0.3913, 0.6896], ["H", "1a", 0.8642, 0.5242, 0.9707], ["O", "1a", 0.1939, 0.5195, 0.6959], ["O", "1a", 0.2087, 0.8174, 0.8582], ["O", "1a", 0.6751, 0.6344, 0.5184], ["O", "1a", 0.8273, 0.8897, 0.7732], ["O", "1a", 0.9469, 0.3353, 0.5134], ["S", "1a", 0.0159, 0.7754, 0.4303]], "relaxed_in": "r²SCAN+rVV10", "starting_structure": "a measured one from the Crystallography Open Database"}, "values": {"electron_mass_mₑ": 3.1, "electron_masses_by_direction_mₑ": {"along a": 1.3, "at 12° from c": 8.0, "at 11° from the normal to the ac plane": 17}, "electron_density_of_states_mass_mₑ": 3.5, "effective_density_of_conduction_states_at_300_K_per_cm3": 1.6e+20, "conduction_bottom_at": "zone-boundary point k = (0, 0.5, −0.5)", "distance_to_the_next_conduction_band_eV": 0.08, "hole_mass_mₑ": 2.9, "hole_masses_by_direction_mₑ": {"along a": 0.97, "at 14° from the normal to the ab plane": "over 50", "at 12° from the normal to the ac plane": "over 50"}, "hole_density_of_states_mass_mₑ": 5.1, "effective_density_of_valence_states_at_300_K_per_cm3": 2.9e+20, "valence_top_at": "zone-boundary point k = (0.5, −0.5, 0)", "distance_to_the_next_valence_band_eV": 0.33}, "ground_state": {"method": "r²SCAN+rVV10", "program": "dft", "energy_above_hull_meV_per_atom": 208, "magnetic_order": "none"}, "notes_on_the_results": {"notes": ["Holes, whose edge lies at the zone-boundary point k = (0.5, −0.5, 0): 0.97 mₑ along a, 140 at 14° from the normal to the ab plane and 600 at 12° from the normal to the ac plane, with a harmonic mean of 2.88. Their density-of-states mass, with all bands and valleys, is 5.11 mₑ. At the edge's own wavevector, the next band lies 0.42 eV lower. Among the states within 0.1 eV of the edge, that vertical distance falls to about 0.33 eV."]}, "run_times": {"this_property": ["r²SCAN+rVV10 single point with band energies, 5 runs (59 atoms, 20 k-points): from 43 s (bands at 68 k-points) to 2.9 min (bands at 320 k-points) on 16 vCPUs, summing to 7.5 min.", "BoltzTraP2, band interpolation and Boltzmann transport (59 atoms, 8 bands, 598 irreducible k-points): 6 s on 4 vCPUs (AMD EPYC).", "Together these used 2.0 vCPU-hours."]}}